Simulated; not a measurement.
{"series": "surface segregation, as the crystal changes (dopant: Sb; face: (110); cover: Cl)", "what_changes": "the crystal", "about": "These values are gathered from the members' own records, and the series may have further members that aren't given here. A pair of members is compared in the methods that have both. The methods disagree on it if two put it in opposite orders, each by more than any stated margin, and it's otherwise too close to tell if one is within that margin. Signs are counted likewise. A percentage is null where the mean size is within the margin. Agreement between methods doesn't show that they're right.", "quantities": [{"quantity": "the segregation energy from a deep layer to the lowest site in the outermost layer of the atoms that it replaces, with any cover left in place, in eV", "methods_and_checks": ["Plane-wave PAW DFT on slabs in the DFT code, with no zero-point terms. The structures were relaxed with r²SCAN+rVV10, and any other method is a single point on those. This sort of step missed our check against measurements. Against 6 measured segregation enthalpies on Si(001) and Ge(001), r²SCAN+rVV10 was off by 0.29 eV on average (53% of their mean size), and too low in 4. On the same structures the error was 0.30 eV (53%) in HSE06-D3(BJ), 0.26 eV (47%) in rev-vdW-DF2, 0.28 eV (51%) in RPBE. Of 9 differences over 0.3 eV between those cases, r²SCAN+rVV10 had the right sign in 8, and was off by 0.39 eV (72%) on average. The references are all one laboratory's, from growth that may not have reached equilibrium, and no compound was checked. RPBE has no dispersion term, so can put a state that dispersion binds, as it does a large adsorbed molecule, far too high. The methods' agreement is therefore also counted without it. "], "members": [{"member": "Ge", "note": "On a finer k-mesh, r²SCAN+rVV10 gives -0.51 eV. The program warned of one of its states in HSE06-D3(BJ).", "r²SCAN+rVV10": -0.58, "HSE06-D3(BJ)": -0.57, "rev-vdW-DF2": -0.42, "RPBE": -0.44}, {"member": "Si", "note": "The program warned of one of its states in HSE06-D3(BJ).", "r²SCAN+rVV10": -0.02, "HSE06-D3(BJ)": 0.17, "rev-vdW-DF2": -0.11, "RPBE": -0.16}], "agreement": {"margin": 0.03, "all methods but RPBE": {"on_each_member's_sign": {"agree": 1, "disagree": 1}, "on_each_pair's_order": {"agree": 1, "disagree": 0}}, "all methods": {"on_each_member's_sign": {"agree": 1, "disagree": 1}, "on_each_pair's_order": {"agree": 1, "disagree": 0}}, "HSE06-D3(BJ) against r²SCAN+rVV10": {"on_each_member's_sign": {"agree": 1, "disagree": 0, "too_close_to_tell": 1}, "on_each_pair's_order": {"agree": 1, "disagree": 0}, "mean_difference": 0.1, "mean_absolute_difference_as_percent_of_the_mean_size": 33.3, "mean_absolute_difference_in_changes_between_members_as_percent_of_their_mean_size": 32.1}, "rev-vdW-DF2 against r²SCAN+rVV10": {"on_each_member's_sign": {"agree": 1, "disagree": 0, "too_close_to_tell": 1}, "on_each_pair's_order": {"agree": 1, "disagree": 0}, "mean_difference": 0.035, "mean_absolute_difference_as_percent_of_the_mean_size": 41.7, "mean_absolute_difference_in_changes_between_members_as_percent_of_their_mean_size": 44.6}, "RPBE against r²SCAN+rVV10": {"on_each_member's_sign": {"agree": 1, "disagree": 0, "too_close_to_tell": 1}, "on_each_pair's_order": {"agree": 1, "disagree": 0}, "mean_difference": 0.0, "mean_absolute_difference_as_percent_of_the_mean_size": 46.7, "mean_absolute_difference_in_changes_between_members_as_percent_of_their_mean_size": 50.0}}}, {"quantity": "the segregation energy from a deep layer to the lowest site in the second outermost layer of the atoms that it replaces, with any cover left in place, in eV", "methods_and_checks": ["Plane-wave PAW DFT on slabs in the DFT code, with no zero-point terms. The structures were relaxed with r²SCAN+rVV10, and any other method is a single point on those. This sort of step missed our check against measurements. Against 6 measured segregation enthalpies on Si(001) and Ge(001), r²SCAN+rVV10 was off by 0.29 eV on average (53% of their mean size), and too low in 4. On the same structures the error was 0.30 eV (53%) in HSE06-D3(BJ), 0.26 eV (47%) in rev-vdW-DF2, 0.28 eV (51%) in RPBE. Of 9 differences over 0.3 eV between those cases, r²SCAN+rVV10 had the right sign in 8, and was off by 0.39 eV (72%) on average. The references are all one laboratory's, from growth that may not have reached equilibrium, and no compound was checked. RPBE has no dispersion term, so can put a state that dispersion binds, as it does a large adsorbed molecule, far too high. The methods' agreement is therefore also counted without it. "], "members": [{"member": "Ge", "note": "On a finer k-mesh, r²SCAN+rVV10 gives -0.36 eV. The program warned of one of its states in HSE06-D3(BJ).", "r²SCAN+rVV10": -0.44, "HSE06-D3(BJ)": -0.45, "rev-vdW-DF2": -0.37, "RPBE": -0.39}, {"member": "Si", "note": "The program warned of one of its states in HSE06-D3(BJ).", "r²SCAN+rVV10": 0.08, "HSE06-D3(BJ)": 0.2, "rev-vdW-DF2": 0.04, "RPBE": 0.12}], "agreement": {"margin": 0.03, "all methods but RPBE": {"on_each_member's_sign": {"agree": 2, "disagree": 0}, "on_each_pair's_order": {"agree": 1, "disagree": 0}}, "all methods": {"on_each_member's_sign": {"agree": 2, "disagree": 0}, "on_each_pair's_order": {"agree": 1, "disagree": 0}}, "HSE06-D3(BJ) against r²SCAN+rVV10": {"on_each_member's_sign": {"agree": 2, "disagree": 0}, "on_each_pair's_order": {"agree": 1, "disagree": 0}, "mean_difference": 0.055, "mean_absolute_difference_as_percent_of_the_mean_size": 25.0, "mean_absolute_difference_in_changes_between_members_as_percent_of_their_mean_size": 25.0}, "rev-vdW-DF2 against r²SCAN+rVV10": {"on_each_member's_sign": {"agree": 2, "disagree": 0}, "on_each_pair's_order": {"agree": 1, "disagree": 0}, "mean_difference": 0.015, "mean_absolute_difference_as_percent_of_the_mean_size": 21.2, "mean_absolute_difference_in_changes_between_members_as_percent_of_their_mean_size": 21.2}, "RPBE against r²SCAN+rVV10": {"on_each_member's_sign": {"agree": 2, "disagree": 0}, "on_each_pair's_order": {"agree": 1, "disagree": 0}, "mean_difference": 0.045, "mean_absolute_difference_as_percent_of_the_mean_size": 17.3, "mean_absolute_difference_in_changes_between_members_as_percent_of_their_mean_size": 1.9}}}, {"quantity": "the segregation energy from a deep layer to a bare top site, whose covering atom goes to the gas as half a molecule, in eV", "methods_and_checks": ["Plane-wave PAW DFT on slabs in the DFT code, with no zero-point terms. The structures were relaxed with r²SCAN+rVV10, and any other method is a single point on those. This sort of step missed our check against measurements. Against 6 measured segregation enthalpies on Si(001) and Ge(001), r²SCAN+rVV10 was off by 0.29 eV on average (53% of their mean size), and too low in 4. On the same structures the error was 0.30 eV (53%) in HSE06-D3(BJ), 0.26 eV (47%) in rev-vdW-DF2, 0.28 eV (51%) in RPBE. Of 9 differences over 0.3 eV between those cases, r²SCAN+rVV10 had the right sign in 8, and was off by 0.39 eV (72%) on average. The references are all one laboratory's, from growth that may not have reached equilibrium, and no compound was checked. RPBE has no dispersion term, so can put a state that dispersion binds, as it does a large adsorbed molecule, far too high. The methods' agreement is therefore also counted without it. "], "members": [{"member": "Ge", "note": "On a finer k-mesh, r²SCAN+rVV10 gives -0.17 eV. The program warned of one of its states in HSE06-D3(BJ).", "r²SCAN+rVV10": -0.24, "HSE06-D3(BJ)": -0.4, "rev-vdW-DF2": -0.1, "RPBE": -0.47}, {"member": "Si", "note": "The program warned of one of its states in HSE06-D3(BJ).", "r²SCAN+rVV10": 0.23, "HSE06-D3(BJ)": 0.26, "rev-vdW-DF2": 0.05, "RPBE": -0.39}], "agreement": {"margin": 0.03, "all methods but RPBE": {"on_each_member's_sign": {"agree": 2, "disagree": 0}, "on_each_pair's_order": {"agree": 1, "disagree": 0}}, "all methods": {"on_each_member's_sign": {"agree": 1, "disagree": 1}, "on_each_pair's_order": {"agree": 1, "disagree": 0}}, "HSE06-D3(BJ) against r²SCAN+rVV10": {"on_each_member's_sign": {"agree": 2, "disagree": 0}, "on_each_pair's_order": {"agree": 1, "disagree": 0}, "mean_difference": -0.065, "mean_absolute_difference_as_percent_of_the_mean_size": 40.4, "mean_absolute_difference_in_changes_between_members_as_percent_of_their_mean_size": 40.4}, "rev-vdW-DF2 against r²SCAN+rVV10": {"on_each_member's_sign": {"agree": 2, "disagree": 0}, "on_each_pair's_order": {"agree": 1, "disagree": 0}, "mean_difference": -0.02, "mean_absolute_difference_as_percent_of_the_mean_size": 68.1, "mean_absolute_difference_in_changes_between_members_as_percent_of_their_mean_size": 68.1}, "RPBE against r²SCAN+rVV10": {"on_each_member's_sign": {"agree": 1, "disagree": 1}, "on_each_pair's_order": {"agree": 1, "disagree": 0}, "mean_difference": -0.425, "mean_absolute_difference_as_percent_of_the_mean_size": 180.9, "mean_absolute_difference_in_changes_between_members_as_percent_of_their_mean_size": 83.0}}}]}